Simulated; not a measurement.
{"formula": "La3AuGe3", "space_group": "Imm2", "property": "electric field gradients and quadrupole couplings", "method": {"name": "r²SCAN", "program": "dft", "known_error": "These runs use the DFT code's usual PAW data, as the ground state did."}, "notes": ["The gradients are for atoms at rest. Vzz is the tensor's principal value of largest size. A coupling is the size of eQVzz/h, for the isotope's tabulated quadrupole moment Q (Stone, IAEA, INDC(NDS)-0833, 2021). A site's number counts its element's sites in the structure's order.", "Spin–orbit coupling is left out, which can move the gradients at and beside Au. In our tests it moved some heavy elements' by next to nothing, and Bi's in Bi₂Se₃ by over half.", "The gradients are those of the magnetic state, whose order, uneven filling of the orbitals or slight distortion can give a site a gradient or an asymmetry that the structure's symmetry forbids. Where it makes a site's atoms differ, the largest is given. An NQR line leaves out the hyperfine field of that order, which would split it."], "caution": "Some of these results are doubtful; see the notes after them.", "values": {"sites": {"La1": {"Vzz_1e21_V_per_m2": 1.23, "asymmetry": 0.76, "isotope": "139La", "quadrupole_coupling_size_MHz": 6.13, "highest_NQR_line_MHz": 1.23}, "La2": {"Vzz_1e21_V_per_m2": 6.64, "asymmetry": 0.16, "isotope": "139La", "quadrupole_coupling_size_MHz": 33.1, "highest_NQR_line_MHz": 7.07}, "La3": {"Vzz_1e21_V_per_m2": 3.28, "asymmetry": 0.83, "isotope": "139La", "quadrupole_coupling_size_MHz": 16.3, "highest_NQR_line_MHz": 3.24}, "Au": {"Vzz_1e21_V_per_m2": 30.3, "asymmetry": 0.13, "Vzz_axis": "along b", "isotope": "197Au", "quadrupole_coupling_size_MHz": 401, "highest_NQR_line_MHz": 201}, "Ge1": {"Vzz_1e21_V_per_m2": -10.1, "asymmetry": 0.54, "isotope": "73Ge", "quadrupole_coupling_size_MHz": 47.9, "highest_NQR_line_MHz": 7.8}, "Ge2": {"Vzz_1e21_V_per_m2": -5.8, "asymmetry": 0.01, "isotope": "73Ge", "quadrupole_coupling_size_MHz": 27.5, "highest_NQR_line_MHz": 4.58}, "Ge3": {"Vzz_1e21_V_per_m2": -11.4, "asymmetry": 0.92, "isotope": "73Ge", "quadrupole_coupling_size_MHz": 54.2, "highest_NQR_line_MHz": 8.38}}}, "structure": {"cell": {"a": 4.277, "b": 4.449, "c": 19.156}, "sites": [["La", "2a", 0, 0, 0], ["La", "2a", 0, 0, 0.368], ["La", "2b", 0, 0.5, 0.6813], ["Au", "2b", 0, 0.5, 0.2494], ["Ge", "2a", 0, 0, 0.5385], ["Ge", "2a", 0, 0, 0.8278], ["Ge", "2b", 0, 0.5, 0.1187]], "relaxed_in": "r²SCAN", "starting_structure": "a calculated one from the Alexandria database"}, "ground_state": {"method": "r²SCAN", "program": "dft", "energy_above_hull_meV_per_atom": 46, "magnetic_order": "antiferromagnetic"}, "notes_on_the_results": {"notes": ["By Löwdin's projections in the DFT code, Au's d orbitals hold 9.54 electrons, and dxy + dx²−y² − (dxz + dyz)/2 − dz² is −0.04, with z along the axis of Vzz. These counts move charge from anions to cations, so they compare only between sites with like neighbours, and to about 0.03 electron. A positive imbalance makes Vzz more positive, but uneven p orbitals, which aren't counted, often outweigh it.", "The gradient at Au is less sure than the known error says. Those of linear gold(I) were 11 to 38% too small, and those of square-planar gold(III) up to 1.9 mm/s off, most of all where the measured one is near zero.", "At La1, La2, La3, Ge1, Ge2 and Ge3, a coarser mesh of k-points may change the gradient by up to a quarter, or by 0.04 × 10²¹ V/m² where it is small.", "Where the asymmetry is near 1, Vzz's sign and axis say little.", "The remaining notes are on the crystal's structure and ground state.", "Only some starts reach its moments, and DFT often gives such a metal moments that the real one lacks, so this one's may not be real."]}, "run_times": {"this_property": ["r²SCAN single point with electric field gradients (14 atoms, 546 k-points, spin-polarised): 4.4 min on 16 vCPUs (Intel Xeon).", "r²SCAN single point with electric field gradients on a coarser k-mesh as a check (14 atoms, 252 k-points, spin-polarised): 1.9 min on 16 vCPUs (Intel Xeon).", "r²SCAN single point (14 atoms, 256 k-points, spin-polarised): 1.8 min on 16 vCPUs (AMD EPYC).", "Together these used 2.2 vCPU-hours."]}}